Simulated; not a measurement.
{"formula": "La4As2TeS", "space_group": "Imma", "property": "Bader charges", "method": {"name": "r²SCAN+rVV10, with Bader's analysis of the density", "program": "our DFT code", "known_error": "In our tests on over 100 crystals, our DFT code's and VASP's mean charges of an element differed by 0.01 e in the median, and by about 0.3 e at most, in perchlorates, where our DFT code's match a calculation with all the electrons."}, "notes": ["Sites are numbered by element in the order of the structure's list, and are given only where an element's atoms differ by 0.05 e or more.", "A Bader charge is not an oxidation state: in a salt it's usually smaller, and in an alloy it also counts how the atoms share the space.", "Our own script averages the atoms' charges, and gives any maximum of the density on a bond between two like atoms of a non-metal or metalloid to those atoms.", "Electrons between the atoms, as in an electride, count as an atom's unless the density has a maximum there.", "The values leave out spin–orbit coupling."], "structure": {"cell": {"a": 8.701, "b": 8.779, "c": 12.355}, "sites": [["La", "8h", 0, 0.0161, 0.2503], ["La", "8i", 0.2498, 0.25, 0.0079], ["As", "4a", 0, 0, 0], ["As", "4c", 0.25, 0.25, 0.25], ["Te", "4d", 0.25, 0.25, 0.75], ["S", "4b", 0, 0, 0.5]], "relaxed_in": "r²SCAN+rVV10", "starting_structure": "a calculated one from the Alexandria database"}, "values": {"mean_charges_e": {"La": 1.61, "As": -1.79, "Te": -1.37, "S": -1.49}, "charges_of_unlike_sites_e": {"La1": 1.58, "La2": 1.63}, "mean_basin_volumes_Å3": {"La": 23.4, "As": 35.1, "Te": 40.3, "S": 31.9}}, "ground_state": {"method": "r²SCAN+rVV10", "program": "our DFT code", "energy_above_hull_meV_per_atom": 33, "magnetic_order": "none"}, "run_times": {"this_property": ["Our DFT code, r²SCAN+rVV10 single point with Bader charges (16 atoms, 192 k-points): 22 s on 16 vCPUs (Intel Xeon)."]}}